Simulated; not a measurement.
{"step": "Ta(Cp)* → Ta(cyclo[CCHCHCHCH])* + H*", "abbreviations": {"Cp": "cyclopentadienyl, C5H5"}, "face": "Al₃Ta(110)", "about": "Part of a network of reactions for the thermal atomic layer deposition of Al3Ta on itself. The slab was cut from the crystal at rev-vdW-DF2's lattice (a = 3.846, c = 8.550 Å), and is 8.1 Å thick, with its lowest 57% of atoms held and Al outermost. In rev-vdW-DF2 it had the lowest surface energy of 23 endings of 9 low-index faces that aren't polar, each in its smallest cell, at chemical potentials midway between those of the film's equilibria with its two neighbouring solids. In rev-vdW-DF2's tests of this slab with Cl, CO and an adatom, a finer k-mesh than the energies' moved an energy of adsorption by up to 0.01 eV (0.7%), a wider cell (where the site was the same) by 0.01 eV (0.6%), and more held layers by 0.04 eV (2.3%), where the percentages are of those energies' mean size.", "method": "Plane-wave PAW DFT in our DFT code. rev-vdW-DF2 made the structures and vibrations, from starts that learned potentials proposed, and r²SCAN+rVV10, optB88-vdW and RPBE are single points on those structures. optB88-vdW is close kin to rev-vdW-DF2, so their agreement shows little, and RPBE has no dispersion, so it binds large fragments too weakly. A star marks what is adsorbed. Each fragment is alone in its cell on a clean face, where a film that grows is crowded and rough. Energies are electronic, with no zero-point energy unless they say so. The slab is Al66Ta18, with its lowest 48 atoms held, in a cell of 1.40 nm² by 25 Å, with a dipole correction. Its k-mesh is 2×2 shifted for structures and 3×3 for energies, which are extrapolated from a Gaussian smearing of 0.2 eV. Each energy had a search for lower electronic states. rev-vdW-DF2's also tested for a magnet, and the other methods have spin only where it found one. Wavenumbers are with the slab held still, so by the reduced mass the stretch of a bond to one of its atoms is too low, by up to about half where that atom is much the lighter. Reactants and products are each at their lowest found, and apart, from runs that aren't among those timed here. Atoms count as bonded within 1.22 times the sum of their covalent radii plus 0.1 Å, and hollows of different stacking aren't told apart.", "search": "The learned potential PET-MAD began 18 scans and 40 guesses with the bonds half made, and refined the lowest, which it also tried at 24 other places. Another learned potential climbed from 32 copies of the lowest tops. DFT tried 2 of the lowest paths, and a lower one may exist. Moves between sites and conformers are taken to be faster than the step. One calculator jumped between all these structures, which is the likely cause of any warning on its trajectory's energy.", "known_errors": ["Against 15 barriers of small molecules on Ru, Rh, Ir and NiAl, derived from measurements (three are those of functionals that match molecular beams, one of them RPBE), the mean absolute error was 0.41 eV (46% of the mean size) in rev-vdW-DF2, 0.50 (55%) in r²SCAN+rVV10, 0.35 (39%) in optB88-vdW and 0.16 (18%) in RPBE. On average rev-vdW-DF2 put the 7 from the gas 0.56 eV (77%) too low, the 5 splittings on the surface 0.29 eV (31%) too low and the 3 recombinations 0.28 eV (22%) too high. In rev-vdW-DF2, 29 differences between them of over 0.2 eV (0.87 on average) were 58% off, and 86% had the right sign. So rev-vdW-DF2 missed our pass mark (0.2 eV and 25%, with differences under 50% off and 85% right in sign). RPBE met it. Trends between faces are barely tested. No measured case had a halogen, a precursor or a large ligand, or was on Mo or a silicide.", "In all 26 whole reactions that were checked against tabulated enthalpies (of metal halides, carbonyls and RuO₄), all four methods put the way from the gaseous precursor to the film too far uphill, by a mean 1.6 to 1.9 eV a molecule (47% to 57% of the mean size). Their spread doesn't show this error, and how it's shared among the steps is unknown.", "A random 162 steps were searched again on PET-MAD alone, about three times as hard and from another seed. In rev-vdW-DF2 its top was over 0.1 eV lower (about 14% of a typical barrier) in 24, and that much higher in 11. Only 10 of the lower ones were converged saddles that lead to the products, and those were at most 0.5 eV lower.", "As a test of the program alone, VASP made r²SCAN+rVV10 single points on the same structures for 1099 steps of smaller fragments without spin. Its barriers differed from our DFT code's by a mean 0.004 eV (0.6% of their mean size), and by at most 0.03."], "outcome": "The top is a saddle that was converged on DFT's forces, with a negative curvature along its mode. DFT relaxations from its two sides gave the structures before and after it. Those could stop at 0.05 eV/Å, so either may be a shelf and no true minimum.", "top_above_the_reactants_eV": {"rev-vdW-DF2": 1.74, "r²SCAN+rVV10": 1.92, "optB88-vdW": 1.8, "RPBE": 1.95, "range": "0.21 eV, 11% of their mean size (0.18 eV without RPBE)"}, "reaction_energy_eV": {"rev-vdW-DF2": 0.81, "r²SCAN+rVV10": 0.97, "optB88-vdW": 0.79, "RPBE": 1.0, "range": "0.21 eV, 24% of their mean size (0.18 eV without RPBE)", "signs": "agree"}, "rates": {"about": "By transition-state theory, at kT/h over the highest in free energy of the top and the two sides, with no tunnelling, diffusion or count of equivalent paths. Where two fragments meet, a constant is per site, and is to be multiplied by both coverages. The adsorbate's atoms vibrate harmonically on a rigid slab, with imaginary modes and those under 50 cm⁻¹ raised to that, which understates the entropy of what is loosely bound.", "°C": [200, 300, 400], "forward": {"rev-vdW-DF2_zero_point_change_to_the_top_eV": -0.21, "rev-vdW-DF2_prefactor_over_the_top_at_300_°C_per_s": "2.0e+12", "log10_rate_constant_per_s": {"rev-vdW-DF2": [-4.2, -1.2, 0.8], "r²SCAN+rVV10": [-6.0, -2.8, -0.5], "optB88-vdW": [-4.7, -1.7, 0.4], "RPBE": [-6.4, -3.0, -0.7], "range": [2.2, 1.8, 1.5], "range_without_RPBE": [1.8, 1.6, 1.3]}}, "backward": {"rev-vdW-DF2_zero_point_change_to_the_top_eV": -0.05, "rev-vdW-DF2_prefactor_over_the_top_at_300_°C_per_s": "9.2e+12", "log10_rate_constant_per_s": {"rev-vdW-DF2": [3.5, 5.2, 6.4], "r²SCAN+rVV10": [3.3, 5.0, 6.3], "optB88-vdW": [2.6, 4.5, 5.8], "RPBE": [3.3, 5.0, 6.3], "range": [0.9, 0.7, 0.6], "range_without_RPBE": [0.9, 0.7, 0.6]}}}, "in_rev-vdW-DF2": {"apart": {"Ta(Cp)*": "Ta to 5 Al", "Ta(cyclo[CCHCHCHCH])*": "Ta to 5 Al and 1 Ta; C to 1 Al", "H*": "H to 2 Al"}, "along_the_path": {"before": {"eV_against_the_top_on_the_structures_mesh": -1.67, "parting_C2–H3_Å": 1.09, "bonded": "Ta to 4 Al and 1 Ta"}, "top": {"eV_against_the_top_on_the_structures_mesh": 0.0, "parting_C2–H3_Å": 1.58, "bonded": "Ta to 5 Al and 1 Ta; C to 1 Al; H to 2 Al"}, "after": {"eV_against_the_top_on_the_structures_mesh": -0.75, "parting_C2–H3_Å": 2.46, "bonded": "Ta to 5 Al and 1 Ta; C to 1 Al; H to 2 Al"}}, "at_the_top": {"bonds_to_the_slab_Å": {"Ta1–Ta(s)": [2.65], "Ta1–Al(s)": [2.73, 2.76, 2.86, 2.88, 3.28], "C2–Al(s)": [2.13], "H3–Al(s)": [1.86, 1.98]}, "own_bonds_Å": {"Ta1–C2": 2.26, "Ta1–C4": 2.33, "C2–C4": 1.45, "Ta1–C6": 2.49, "C4–C6": 1.43, "Ta1–C8": 2.5, "C6–C8": 1.42, "Ta1–C10": 2.38, "C2–C10": 1.46, "C8–C10": 1.43}, "bader_charge_e": -1.17, "bader_charges_e": {"Ta1": 0.4, "C2": -0.64, "C4": -0.19, "C6": -0.13, "C8": -0.13, "C10": -0.18}, "work_function_eV": {"clean": 4.01, "with_it": 3.88}, "d_band_centre_of_the_bonded_atoms_when_clean_eV": 0.47, "largest_move_of_a_slab_atom_Å": 0.34, "wavenumbers_cm-1": "1323i 60 82 107 133 156 168 255 332 370 561 627 739 765 773 798 815 821 867 961 1008 1041 1072 1099 1149 1254 1310 1369 1395 3113 3116 3131 3145", "structure_Å": "Ta1 0.00 0.00 1.24; C2 -1.58 -1.35 2.13; H3 -2.92 -1.83 1.45; C4 -1.92 0.00 2.57; H5 -2.84 0.52 2.30; C6 -0.95 0.44 3.50; H7 -0.94 1.41 4.00; C8 0.01 -0.59 3.67; H9 0.88 -0.54 4.32; C10 -0.37 -1.70 2.86; H11 0.11 -2.68 2.86; Ta(s) -0.30 0.00 -1.39; Al(s) 2.42 0.07 -0.97; Al(s) 1.20 -2.17 0.11; Al(s) -1.54 2.11 0.09; Al(s) -1.64 -2.08 0.13; Al(s) 1.18 2.30 0.29; Al(s) -4.34 -2.09 0.09"}}, "run_times": ["a search for a fragment's poses with the learned potential PET-MAD (95 atoms): 673 s on 16 vCPUs (AMD EPYC).", "a search for a step's saddles with the learned potential PET-MAD (95 atoms): 1,231 s on 16 vCPUs (AMD EPYC).", "rev-vdW-DF2 search for a saddle and its ends in our DFT code, with the learned potential PET-MAD choosing the steps (95 atoms): 780 s on 16 vCPUs (AMD EPYC).", "rev-vdW-DF2 relaxation of a slab in our DFT code (84 atoms): 35 s on 16 vCPUs (AMD EPYC).", "rev-vdW-DF2 single point on a slab in our DFT code, with a search for lower electronic states, 3 runs (84 to 95 atoms): 18 to 368 s each on 16 vCPUs (AMD EPYC, Intel Xeon).", "r²SCAN+rVV10 single point on a slab in our DFT code, with a search for lower electronic states, 2 runs (84 to 95 atoms): 126 to 163 s each on 16 vCPUs (AMD EPYC).", "optB88-vdW single point on a slab in our DFT code, with a search for lower electronic states, 2 runs (84 to 95 atoms): 29 to 55 s each on 16 vCPUs (AMD EPYC).", "RPBE single point on a slab in our DFT code, with a search for lower electronic states, 2 runs (84 to 95 atoms): 28 to 37 s each on 16 vCPUs (AMD EPYC).", "searches for saddles and their ends with a learned potential, and not DFT (95 atoms): 21 s on one shared H100.", "rev-vdW-DF2 force constants of an adsorbate by finite differences in our DFT code, 2 runs (95 atoms): 613 to 951 s each on 16 vCPUs (AMD EPYC, Intel Xeon)."]}